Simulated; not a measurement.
{"material": "perovskite BaZrO₃ with 1 Mg for Zr and 2 Nb for Zr in 8 formula units, in the lowest arrangement found, stress-free", "wanted": "its permittivity, soft modes and gap, as a capacitor's dielectric", "series": ["perovskite BaMO₃ with 1 Mg for M and 2 Nb for M in 8 formula units, in the lowest arrangement found, stress-free: M changes", "perovskite BaZrO₃ with 1 Mg for Zr in 8 formula units, made neutral, in the lowest arrangement found, stress-free: what makes it neutral changes", "perovskite BaZrO₃ with 1 M for Zr and 2 Nb for Zr in 8 formula units, in the lowest arrangement found, stress-free: M changes", "perovskite BaZrO₃ with 1 Mg for Zr and 2 M for Zr in 8 formula units, in the lowest arrangement found, stress-free: M changes", "perovskite AZrO₃ with 1 Mg for Zr and 2 Nb for Zr in 8 formula units, in the lowest arrangement found, stress-free: A changes"], "method": "Plane-wave PAW DFT in VASP 6.6.1 (a patched build, r10 and r13), at 0 K and without spin, in a neutral periodic cell, Ba₈Zr₅MgNb₂O₂₄. It has a cutoff of 600 eV, mostly the GW potentials, a correction for Pulay stress, and 8 k-points, moved a quarter of a step off Γ. The learned potential PET-MAD relaxed all 6 distinct arrangements of the added and missing atoms. It then searched for distortions from 190 shaken starts, and PBEsol relaxed its lowest 2 minima and went on from the lowest. The arrangements had two searches, of which the second and longer favoured symmetric ones, and replaced the first only if PBEsol put it 3 meV per formula unit lower. As the cell repeats, its added Mg and Nb atoms form endless sheets of sites under 4 Å apart. Each functional relaxed the atoms and the lattice itself, and went on downhill wherever a vibration at Γ was unstable, alone or with a strain, whose stiffness was taken from the learned potential. So only distortions with this cell's period were tried. Force constants are by central differences: along all 117 directions in PBEsol, and along the soft and polar ones (21 in r²SCAN+rVV10 and 19 in the LDA) in the others, with PBEsol's between the rest. Optical permittivities and Born charges are by perturbation theory, which VASP doesn't have for meta-GGAs. So each permittivity that is labelled r²SCAN+rVV10 has that functional's structure and forces, but PBEsol's optical part and Born charges on that structure. For fields of 1 MV/cm, the atoms are relaxed at fixed strain under the field's forces on their zero-field Born charges, with the symmetry that the field leaves. Gaps are on a finer mesh through Γ. A hybrid's is for the r²SCAN+rVV10 structure, as PBEsol's gap there plus the hybrid's change from it on a coarse mesh. The dielectric-dependent hybrid is PBE0 with its share of exact exchange set to 1 over PBEsol's mean optical permittivity there. In the LDA the force constants and the relaxations in a field have a real-space grid twice as fine as the structure's, since the force on Zr is sensitive to it.", "definitions": "Permittivities are relative and at fixed strain, for one domain with classical ions at 0 K, and have no part from moving walls, hopping defects or carriers. a, b and c are the conventional axes of the ideal perovskite structure, as this cell deforms them. Where it shears them, values along a, b and c are along the three perpendicular directions that lie nearest to them. A mean is a third of the trace. A numerical range is for every force constant being 0.1 eV/Å² stiffer or softer, and a permittivity is given as over a value where a direction that carries a dipole is too flat to resolve. The permittivity between two fields is the change in electric displacement over the change in field, each applied to the relaxed cell. An axis's soft mode is the lowest transverse vibration that gives at least a tenth of the ions' permittivity along it, or else the one that gives most. Where several give about a tenth, a slight change in the forces can change which that is. A negative frequency is an imaginary one. A polar distortion is one that allows a polarisation which the ions on their ideal sites wouldn't, and may be only a dopant's off-centring. Shifts are from the nearest ideal sites, less the anions' mean shift. Their polarisation has no part from the electrons, and includes that of the atoms that move around a dopant or vacancy, which isn't ferroelectricity. Space groups hold within 0.012 Å, and coordinations are Hoppe's effective ones. A cell's framework is the bonds of the cations on Zr's sites, up to 1.3 times each one's mean length. The cell counts as its phase while it keeps most of the ideal framework's bonds, gains few others, and keeps roughly its shape, so it may be tilted, distorted, or rebuilt around a dopant.", "known_errors": ["Against measurements, where the first method is judged by marks that were set beforehand. In these checks alone, a cell with any polar distortion counts as having a 1/ε of 0, since none of the measured crystals is ferroelectric.", "1/ε of zirconates, hafnates, scandates and like perovskites at room temperature, in r²SCAN+rVV10, PBEsol and the LDA: 22 values are off by a mean 10%, 13% and 11%, or with signs −2.5%, −8% and −2.3% (mark 20%). That passes.", "1/ε between undoped oxides or their axes, in r²SCAN+rVV10, PBEsol and the LDA: 20 changes are off by 23%, 24% and 26% of their mean size (mark 50%); the sign is right in 20, 20 and 20 of 20 (mark 80%). That passes. Scored again afterwards, with each polar cell's own permittivity: 20 changes are off by 24%, 26% and 26% of their mean size; the sign is right in 20, 19 and 20 of 20.", "1/ε with doping or alloying, in rutile, perovskites and MgO, where Al in rutile has only a sign, in r²SCAN+rVV10, PBEsol and the LDA: 7 changes are off by 132%, 122% and 136% of their mean size (mark 50%); the sign is right in 8, 5 and 7 of 10 (mark 80%). That misses. Scored again afterwards, with each polar cell's own permittivity: 7 changes are off by 62%, 72% and 63% of their mean size; the sign is right in 8, 6 and 7 of 10.", "The permittivity in a field has no check against measurements for such oxides.", "Undoped oxides' soft modes at room temperature, in r²SCAN+rVV10, PBEsol and the LDA: 11 values are off by a mean 17%, 27% and 15%, or with signs −14%, −27% and −9% (mark 15%). That misses.", "Undoped oxides' lattice constants at room temperature, in r²SCAN+rVV10, PBEsol and the LDA: 12 values are off by a mean 0.2%, 0.3% and 1.2%, or with signs −0.2%, −0.3% and −1.2% (mark 0.5%). That passes.", "Undoped oxides' optical permittivity, which for the first method is PBEsol's on its structure, in r²SCAN+rVV10, PBEsol and the LDA: 7 values are off by a mean 15%, 16% and 15%, or with signs 15%, 16% and 15% (mark 10%). That misses.", "Undoped oxides' gaps, mostly optical ones, in HSE06, the dielectric-dependent hybrid, r²SCAN+rVV10, PBEsol and the LDA: 18 values are off by a mean 8%, 6%, 29%, 42% and 40%, or with signs −2.6%, 3.0%, −29%, −42% and −40% (mark 10%); 11 changes are off by 38%, 20%, 38%, 48% and 43% of their mean size (mark 50%); the sign is right in 10, 11, 10, 9 and 10 of 11 (mark 80%). That passes.", "A ferroelectric cell's permittivity is that of one frozen domain. So a dopant or strain that makes it more polar can lower it here, and yet raise it at room temperature, by bringing the Curie point nearer. No such permittivity has a check against measurements.", "A finer k-mesh moved a soft mode's force constant by up to 0.1 eV/Å² in rutile, anatase and SrTiO₃, which is about 3% of a permittivity of 100, and 30% of one of 1,000. Equivalent axes can differ by as much. Four cases were repeated whole on finer meshes, which moved their gaps by under 1%.", "In the first 63 repeats in Quantum ESPRESSO, with other potentials, PBEsol's 1/ε differed by a median 3%. Soft crystals differed more: KTaO₃'s permittivity was about 330 here and 2,500 there, and BaO's 109 and 75.", "A doped cell is one arrangement, and not an average over them. So the arrangement, and the cell's shape, can decide the sign of a change, and of a trend with the share.", "The learned potential slightly favours polar forms. Of the first 135 cells that were searched again from another seed, two ended lower, by 1 and 4 meV per formula unit. "], "doubts": ["Some of these results are doubtful; see the notes after them."], "static_permittivity_along_a_b_c": {"r²SCAN+rVV10": [63.6, 61.6, 61.6], "PBEsol": [71.4, 70.1, 70.1], "LDA": [55.9, 57.6, 57.6]}, "mean_static_permittivity": {"r²SCAN+rVV10": 62.3, "PBEsol": 70.5, "LDA": 57.0}, "optical_permittivity_along_a_b_c": {"PBEsol on the r²SCAN+rVV10 structure": [5.0, 5.0, 5.0], "PBEsol": [5.03, 5.0, 5.0], "LDA": [5.03, 4.99, 4.99]}, "along a (the most polarisable axis in PBEsol)": {"static_permittivity's_numerical_range": {"r²SCAN+rVV10": [60.9, 66.6], "PBEsol": [68.1, 75.1], "LDA": [53.9, 58.0]}, "permittivity_between_fields_of_±1_MV_per_cm": {"r²SCAN+rVV10": 62.3, "PBEsol": 67.6, "LDA": 55.2}, "polarisation_gained_in_each_field_uC_per_cm2": {"r²SCAN+rVV10": [5.43, 5.43], "PBEsol": [5.9, 5.9], "LDA": [4.8, 4.8]}, "energy_stored_in_each_field_J_per_cm3": {"r²SCAN+rVV10": [2.68, 2.68], "PBEsol": [2.89, 2.89], "LDA": [2.38, 2.38]}}, "soft_mode_along_a_b_c_per_cm": {"r²SCAN+rVV10": [109, 84, 84], "PBEsol": [103, 77, 77], "LDA": [114, 80, 80]}, "its_share_of_the_ions'_permittivity": {"r²SCAN+rVV10": [0.45, 0.13, 0.13], "PBEsol": [0.49, 0.16, 0.16], "LDA": [0.37, 0.13, 0.13]}, "the_cell's_lowest_and_highest_optical_vibration_per_cm": {"PBEsol": [45, 802]}, "gap_eV": {"r²SCAN+rVV10": 3.1, "PBEsol": 2.68, "LDA": 2.7, "HSE06": 4.11, "dielectric-dependent hybrid": 4.42}, "dielectric-dependent_hybrid's_share_of_exact_exchange": 0.2, "space_group": {"r²SCAN+rVV10": "P4/m", "PBEsol": "P4/m", "LDA": "P4/m"}, "a_b_c_A": {"r²SCAN+rVV10": [4.144, 4.161, 4.161], "PBEsol": [4.141, 4.141, 4.141], "LDA": [4.112, 4.105, 4.105]}, "angles_deg": {"r²SCAN+rVV10": [90.0, 90.0, 90.0], "PBEsol": [90.0, 90.0, 90.0], "LDA": [90.0, 90.0, 90.0]}, "volume_per_formula_unit_A3": {"r²SCAN+rVV10": 71.75, "PBEsol": 70.99, "LDA": 69.28}, "mean_polar_shift_of_Zr_along_a_b_c_A": {"r²SCAN+rVV10": [0.0, 0.0, 0.0], "PBEsol": [0.0, 0.0, 0.0], "LDA": [0.0, 0.0, 0.0]}, "mean_angle_at_the_anions_that_join_octahedra_deg": {"r²SCAN+rVV10": 179.8, "PBEsol": 175.1, "LDA": 174.2}, "what_explains_them_in_r²SCAN+rVV10": {"by_element": {"Ba": {"mean_bond_A": 2.934, "shortest_bond_A": 2.856, "coordination": 11.9, "largest_shift_A": 0.09, "mean_PBEsol_born_charge_along_a_b_c_e": [2.75, 2.78, 2.78]}, "Mg": {"mean_bond_A": 2.14, "shortest_bond_A": 2.064, "coordination": 5.8, "largest_shift_A": 0.0, "mean_PBEsol_born_charge_along_a_b_c_e": [2.5, 2.75, 2.75]}, "Nb": {"mean_bond_A": 2.001, "shortest_bond_A": 1.966, "coordination": 6.0, "largest_shift_A": 0.0, "mean_PBEsol_born_charge_along_a_b_c_e": [7.33, 6.68, 6.68]}, "Zr": {"mean_bond_A": 2.091, "shortest_bond_A": 2.05, "coordination": 6.0, "largest_shift_A": 0.0, "mean_PBEsol_born_charge_along_a_b_c_e": [6.15, 6.26, 6.26]}, "O": {"largest_shift_A": 0.11, "mean_PBEsol_born_charge_along_a_b_c_e": [-2.91, -2.9, -2.9]}}, "framework's_bonds": {"ideal": 48, "lost": 0, "new": 0}, "valence_edge": {"over_the_mean_potential_at_the_oxygen_cores_eV": 121.87, "elements'_shares": {"O": 0.98}}, "conduction_edge": {"over_the_mean_potential_at_the_oxygen_cores_eV": 124.97, "elements'_shares": {"Nb": 0.51, "Zr": 0.37, "O": 0.09}}}, "changes": {"from": "perovskite BaZrO₃, stress-free", "1000 over the mean static permittivity": {"r²SCAN+rVV10": -4.5, "PBEsol": -3.8, "LDA": -3.0, "methods_agree_on_the_sign": "yes"}, "the permittivity between fields of ±1 MV/cm along the most polarisable axis": {"r²SCAN+rVV10": 13.9, "PBEsol": 11.4, "LDA": 5.4, "methods_agree_on_the_sign": "yes"}, "the gap, in eV": {"r²SCAN+rVV10": -0.64, "PBEsol": -0.57, "LDA": -0.58, "HSE06": -0.64, "dielectric-dependent hybrid": -0.65, "methods_agree_on_the_sign": "yes"}}, "r²SCAN+rVV10_structure": {"cell_A": [[8.289, 0.0, 0.0], [0.0, 8.322, 0.0], [0.0, 0.0, 8.322]], "fractional_positions": {"Ba": "0.0045 0.0073 0.0073; 0.0045 0.0073 0.4927; 0.0045 0.4927 0.0073; 0.0045 0.4927 0.4927; 0.4955 0.0073 0.0073; 0.4955 0.0073 0.4927; 0.4955 0.4927 0.0073; 0.4955 0.4927 0.4927", "Mg": "0.2500 0.2500 0.2500", "Nb": "0.2500 0.2500 0.7500; 0.2500 0.7500 0.2500", "Zr": "0.2500 0.7500 0.7500; 0.7500 0.2500 0.2500; 0.7500 0.2500 0.7500; 0.7500 0.7500 0.2500; 0.7500 0.7500 0.7500", "O": "0.2500 0.2498 0.9863; 0.0009 0.2500 0.2500; 0.2500 0.9863 0.2502; 0.2500 0.2502 0.5137; 0.0074 0.2500 0.7500; 0.2500 0.0059 0.7497; 0.2500 0.7503 0.0059; 0.0074 0.7500 0.2500; 0.2500 0.5137 0.2498; 0.2500 0.7497 0.4941; 0.0027 0.7500 0.7500; 0.2500 0.4941 0.7503; 0.7500 0.2513 0.9983; 0.4991 0.2500 0.2500; 0.7500 0.9983 0.2487; 0.7500 0.2487 0.5017; 0.4926 0.2500 0.7500; 0.7500 0.0012 0.7514; 0.7500 0.7486 0.0012; 0.4926 0.7500 0.2500; 0.7500 0.5017 0.2513; 0.7500 0.7514 0.4988; 0.4973 0.7500 0.7500; 0.7500 0.4988 0.7486"}}, "notes_on_the_results": {"doubts": ["In r²SCAN+rVV10 a vibration is so flat that the space group, and the directions of any tilts or polarisation, aren't settled."]}, "run_times": ["a search with the learned potential PET-MAD (40 atoms): 207 s on 16 vCPUs (AMD EPYC).", "a search with the learned potential PET-MAD (40 atoms): 260 s on 32 vCPUs (AMD EPYC).", "PBEsol relaxation in VASP, 3 runs (40 atoms): 418 to 695 s each on 32 vCPUs (AMD EPYC, Intel Xeon).", "PBEsol forces on displaced atoms in VASP, 3 runs (40 atoms): 1,140 to 2,553 s each on 32 vCPUs (AMD EPYC, Intel Xeon).", "r²SCAN+rVV10 relaxation in VASP, 5 runs (40 atoms): 899 to 2,957 s each on 32 vCPUs (AMD EPYC, Intel Xeon).", "PBEsol permittivity and Born charges by perturbation theory in VASP, 2 runs (40 atoms): 1,481 to 2,772 s each on 32 vCPUs (AMD EPYC, Intel Xeon).", "r²SCAN+rVV10 forces on displaced atoms in VASP, 3 runs (40 atoms): 1,374 to 1,519 s each on 32 vCPUs (AMD EPYC, Intel Xeon).", "LDA relaxation in VASP (40 atoms): 488 s on 32 vCPUs (AMD EPYC).", "LDA forces on displaced atoms in VASP, 2 runs (40 atoms): 1,353 to 2,058 s each on 32 vCPUs (AMD EPYC).", "r²SCAN+rVV10 relaxation under constant forces in VASP, 2 runs (40 atoms): 1,692 to 2,229 s each on 32 vCPUs (AMD EPYC, Intel Xeon).", "r²SCAN+rVV10 levels on a fine mesh in VASP (40 atoms): 1,515 s on 32 vCPUs (AMD EPYC).", "PBEsol relaxation under constant forces in VASP (40 atoms): 611 s on 32 vCPUs (Intel Xeon).", "PBEsol levels on a fine mesh in VASP, 2 runs (40 atoms): 538 to 892 s each on 32 vCPUs (AMD EPYC).", "LDA permittivity and Born charges by perturbation theory in VASP (40 atoms): 1,689 s on 32 vCPUs (Intel Xeon).", "LDA relaxation under constant forces in VASP (40 atoms): 410 s on 32 vCPUs (AMD EPYC).", "LDA levels on a fine mesh in VASP (40 atoms): 852 s on 32 vCPUs (AMD EPYC).", "HSE06 single point in VASP (40 atoms): 913 s on 32 vCPUs (AMD EPYC).", "dielectric-dependent hybrid single point in VASP (40 atoms): 1,764 s on 32 vCPUs (Intel Xeon)."]}